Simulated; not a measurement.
{"formula": "RbPtPaTe3", "space_group": "Cmcm", "property": "Bader charges", "method": {"name": "r²SCAN+rVV10, with Bader's analysis of the density", "program": "our DFT code", "known_error": "In our tests on over 100 crystals, our DFT code's and VASP's mean charges of an element differed by 0.01 e in the median, and by about 0.3 e at most, in perchlorates, where our DFT code's match a calculation with all the electrons."}, "notes": ["Sites are numbered by element in the order of the structure's list, and are given only where an element's atoms differ by 0.05 e or more.", "A Bader charge is not an oxidation state: in a salt it's usually smaller, and in an alloy it also counts how the atoms share the space.", "Our own script averages the atoms' charges, and gives any maximum of the density on a bond between two like atoms of a non-metal or metalloid to those atoms.", "The values leave out spin–orbit coupling.", "The remaining notes are on the crystal's structure and ground state.", "Few compounds of Pa have been made, so a missing competing phase is likelier than usual.", "The ground state's two gaps alone don't show whether spin–orbit coupling has inverted the bands.", "Without spin–orbit coupling, a narrow gap in r²SCAN+rVV10 of a compound of Sb, Te, Hg or Tl can be too wide as well as too narrow.", "With spin–orbit coupling a gap in r²SCAN+rVV10 is usually too narrow, unless the bands are inverted, so it needn't be nearer the real one than the gap without."], "values": {"mean_charges_e": {"Rb": 0.78, "Pt": -0.73, "Pa": 1.86, "Te": -0.64}, "charges_of_unlike_sites_e": {"Te1": -0.46, "Te2": -0.73}, "mean_basin_volumes_Å3": {"Rb": 27.7, "Pt": 25.3, "Pa": 21.3, "Te": 38.7}}, "structure": {"cell": {"a": 4.247, "b": 16.45, "c": 10.902}, "sites": [["Rb", "4c", 0, 0.2502, 0.25], ["Pt", "4c", 0, 0.5259, 0.25], ["Pa", "4a", 0, 0, 0], ["Te", "4c", 0, 0.927, 0.25], ["Te", "8f", 0, 0.3722, 0.5579]], "relaxed_in": "r²SCAN+rVV10", "starting_structure": "a calculated one from the Alexandria database"}, "ground_state": {"method": "r²SCAN+rVV10", "program": "our DFT code", "energy_above_hull_meV_per_atom": 24, "magnetic_order": "none"}, "run_times": {"this_property": ["Our DFT code, r²SCAN+rVV10 single point with Bader charges (12 atoms, 120 k-points): 87 s on 4 vCPUs (Intel Xeon)."]}}